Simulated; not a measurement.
{"formula": "Nb8Al", "space_group": "Fmmm", "property": "relaxed structure and formation energy", "method": {"name": "r²SCAN", "program": "dft", "known_error": "On alloys and other crystals with few anions or none in our tests, it missed measured formation enthalpies by 0.05 eV per atom and volumes by 1.5% on average. Its competing phases and elements may have used one too. Put on one zero, their energies agreed within 0.13 meV per atom in nine of ten, but about one magnetic run in fifty ended in another state."}, "notes": ["A learned potential took the relaxation's first steps, and DFT finished it. No distortion of lower symmetry was looked for, except any that an order of spins or orbitals brings, so the crystal may be unstable against one.", "The hull is built from a list of measured and predicted phases of these elements, in the same method. Most of those were relaxed by a learned potential and then loosely by DFT, which in a few left the potential's cell as it was.", "In our tests the cohesive energies of 22 transition metals missed by 0.4 eV per atom on average, and a compound carries its elements' errors in proportion.", "The states at the Fermi level are averaged over about 0.1 eV.", "A label such as Nb1 counts that element's sites, in the structure's order.", "The formation energy is relative to bcc Nb and fcc Al.", "Our list of phases has no other structure of this formula, so none was compared."], "values": {"formation_energy_eV_per_atom": -0.062, "energy_above_hull_meV_per_atom": 54, "cohesive_energy_eV_per_atom": 6.18, "band_gap_eV": 0.0, "states_at_fermi_level_per_eV_per_atom": 0.94, "unenhanced_sommerfeld_coefficient_mJ_per_K2_per_mol_of_atoms": 2.21, "density_g_per_cm3": 7.98, "volume_Å3_per_atom": 17.81, "magnetic_order": "none", "dimensions_of_bonding": 3, "is_polar": false, "nearest_neighbours_Å": {"Nb–Nb": 2.77, "Nb–Al": 2.86}, "neighbours": {"Nb1": "11 Nb (6 at 2.77 to 2.84 and 5 at 3.29 to 3.39 Å) and 3 Al (2 at 2.86 and 1 at 3.22 Å)", "Nb2": "12 Nb (8 at 2.82 to 2.93 and 4 at 3.30 to 3.41 Å) and 2 Al at 3.24 Å", "Nb3": "13 Nb at 2.82 to 3.30 Å and 1 Al at 2.86 Å", "Al": "14 Nb (8 at 2.86, 2 at 3.22 and 4 at 3.24 Å)"}, "lowest_mixture_of_other_formulas": [{"formula": "Nb", "share_of_atoms": 0.667}, {"formula": "Nb2Al", "space_group": "P4_2/mnm", "share_of_atoms": 0.333, "formation_energy_eV_per_atom": -0.349, "structure_is_from": "the Materials Project"}], "energy_above_that_mixture_meV_per_atom": 54}, "structure": {"cell": {"a": 4.615, "b": 9.841, "c": 14.116}, "sites": [["Nb", "8h", 0, 0.3277, 0], ["Nb", "8i", 0, 0, 0.339], ["Nb", "16m", 0, 0.1649, 0.1664], ["Al", "4a", 0, 0, 0]], "relaxed_in": "r²SCAN", "before_relaxation": {"source": "a calculated one from the Alexandria database", "space_group": "Fmmm", "cell": {"a": 4.638, "b": 9.872, "c": 14.17}, "sites": [["Nb", "8h", 0, 0.3281, 0], ["Nb", "8i", 0, 0, 0.3387], ["Nb", "16m", 0, 0.1655, 0.1666], ["Al", "4a", 0, 0, 0]]}}, "notes_on_the_results": {"notes": ["The relaxed crystal is itself among the listed phases, one from Alexandria.", "No lower state came from starting with parallel or opposed spins."]}, "run_times": {"relaxation_and_ground_state": ["The learned potential PET-MAD, first guess at the structure, which DFT may not use (9 atoms): 9 s on 4 vCPUs (AMD EPYC).", "r²SCAN single point, 11 runs (9 atoms): from 9 s (240 k-points, light settings) to 24 s (240 k-points, spin-polarised, light settings) on 4 vCPUs (AMD EPYC), summing to 3.2 min.", "r²SCAN single point, 7 runs (spin-polarised, light settings): from 11 s (9 atoms, 240 k-points) to 24 s (18 atoms, 128 k-points) on 16 vCPUs (AMD EPYC), summing to 1.7 min.", "r²SCAN relaxation, 2 runs (9 atoms): 7 s (240 k-points, 5 steps) and 11 s (648 k-points, 4 steps) on 16 vCPUs (AMD EPYC).", "r²SCAN single point with band energies (9 atoms, 324 k-points, bands at 258 k-points): 10 s on 16 vCPUs (AMD EPYC).", "Together these used 48 vCPU-minutes."]}}